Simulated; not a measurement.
{"formula": "Bi4Se3S3", "space_group": "Pmc2_1", "property": "band gap under pressure", "method": {"name": "r²SCAN+rVV10, from cells of slightly less and more volume with the shape and atoms relaxed, at 0 K", "program": "dft", "known_error": "In our tests of r²SCAN on nine mostly stiff crystals without moments, the gap's dE/d ln V was on average 1.0 eV from the measured one and its dE/dP 7 meV per GPa, though a soft crystal's error per GPa can be many times that."}, "notes": ["Its molecules, chains or layers are only weakly bound to one another, so the modulus, and any slope per GPa, is rough.", "The slopes leave out spin–orbit coupling, which can change them.", "The remaining notes are on the crystal's structure and ground state.", "Without spin–orbit coupling, the gap in r²SCAN+rVV10 of a compound of Pb, Bi or Po can be far wider than the real one, as it is in PbTe and Bi₂Te₃.", "With spin–orbit coupling a gap in r²SCAN+rVV10 is usually too narrow, so it needn't be nearer the real one than the gap without."], "caution": "Some of these results are doubtful; see the notes after them.", "values": {"gap_slope_with_pressure_meV_per_GPa": null, "gap_slope_with_log_volume_eV": null, "least_direct_gap_slope_with_log_volume_eV": null, "hydrostatic_bulk_modulus_GPa": 33.5}, "structure": {"cell": {"a": 4.062, "b": 11.312, "c": 11.572}, "sites": [["Bi", "2a", 0, 0.0877, 0], ["Bi", "2a", 0, 0.2911, 0.3265], ["Bi", "2b", 0.5, 0.2114, 0.6505], ["Bi", "2b", 0.5, 0.4215, 0.9702], ["Se", "2a", 0, 0.0469, 0.7099], ["Se", "2a", 0, 0.3846, 0.5433], ["Se", "2b", 0.5, 0.1177, 0.4337], ["S", "2a", 0, 0.3075, 0.8651], ["S", "2b", 0.5, 0.1991, 0.1063], ["S", "2b", 0.5, 0.4456, 0.2738]], "relaxed_in": "r²SCAN+rVV10", "starting_structure": "a calculated one from the Materials Project"}, "ground_state": {"method": "r²SCAN+rVV10", "program": "dft", "energy_above_hull_meV_per_atom": 11, "band_gap_eV": 1.38, "band_gap_with_spin_orbit_eV": 0.87, "magnetic_order": "none"}, "notes_on_the_results": {"notes": ["With 2% less and more volume (steps of 0.02 in ln V), and the shape and atoms relaxed, the pressure changes by +0.73 and −0.61 GPa, which is a bulk modulus of 33.5 GPa. Each 1% of volume changes a by 0.13%, b by 0.25% and c by 0.61%.", "The r²SCAN+rVV10 gap changes by −66 meV when squeezed and by +18 meV when stretched. Those make no single slope. The squeezed side alone gives a dE/d ln V of 3.30 eV and the stretched side 0.91, and neither counts as a result.", "The least direct gap changes by −39 meV when squeezed and by +19 meV when stretched. Those make no single slope. The squeezed side alone gives a dE/d ln V of 1.95 eV and the stretched side 0.96, and neither counts as a result."]}, "run_times": {"this_property": ["r²SCAN+rVV10 relaxation in a fixed cell, 8 runs (20 atoms, 84 k-points): from 53 s (4 steps) to 2.0 min (6 steps) on 16 vCPUs (AMD EPYC), summing to 11 min.", "r²SCAN+rVV10 single point with band energies, 3 runs (20 atoms, 20 k-points, bands at 27 k-points): 16 to 19 s each on 16 vCPUs (AMD EPYC), summing to 53 s.", "Together these used 3.3 vCPU-hours."]}}